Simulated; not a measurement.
{"formula": "Pb2OsF8", "space_group": "P-1", "property": "relaxed structure and formation energy", "method": {"name": "r²SCAN+rVV10", "program": "dft", "known_error": "On layered crystals in our tests, it missed measured formation enthalpies by 0.08 eV per atom and volumes by 1.9% on average; but in 131 F-rich crystals, r²SCAN+rVV10, mostly without a U, made every volume smaller than the measured one, by 6% on average. Its competing phases and elements may have used any of our builds. Put on one zero, their energies agreed within 0.13 meV per atom in nine of ten, but about one magnetic run in fifty ended in another state."}, "notes": ["The values with spin–orbit coupling rest on a further run, with no atom moved and the spins started along c. All the others leave it out. In our tests on four compounds of Pb, formation energies lay 0.12 eV per atom below measured enthalpies on average without the coupling, and 0.03 below with it.", "The hull is built from a list of measured and predicted phases of these elements, in the same method. Most of those were relaxed by a learned potential and then loosely by DFT, which in a few left the potential's cell as it was.", "In our tests the cohesive energies of 22 transition metals missed by 0.4 eV per atom on average, and a compound carries its elements' errors in proportion.", "Without spin–orbit coupling, which lowers free atoms of Tl, Pb, Bi and Po, the cohesive energy is too high.", "A label such as F1 counts that element's sites, in the structure's order.", "The formation energy is relative to fcc Pb, hcp Os and F₂ molecules.", "Our list of phases has no other structure of this formula, so none was compared.", "Its gap is called direct or indirect in the zone of the magnetic cell, which is twice as large as the crystal's primitive cell and folds its bands.", "Without a U, the gap in r²SCAN+rVV10 of a compound with moments on an open d shell can be several times too narrow.", "The magnetic orders were compared without spin–orbit coupling, which is strong on Os, and can change which is lowest.", "r²SCAN+rVV10 can choose the wrong magnetic order, or give one to a crystal that really has none."], "caution": "Some of these results are doubtful; see the notes after them.", "structure": {"cell": {"a": 4.674, "b": 6.613, "c": 7.175, "alpha": 64.69, "beta": 75, "gamma": 50.38}, "sites": [["Pb", "2i", 0.0054, 0.6671, 0.657], ["Os", "1a", 0, 0, 0], ["F", "2i", 0.2418, -0.0073, 0.7301], ["F", "2i", -0.1221, 0.3619, 0.9623], ["F", "2i", 0.3616, 0.3936, 0.4551], ["F", "2i", 0.4424, 0.8132, 0.1416]], "relaxed_in": "r²SCAN+rVV10", "before_relaxation": {"source": "a calculated one from the Alexandria database", "space_group": "P-1", "cell": {"a": 4.975, "b": 6.698, "c": 6.775, "alpha": 68.05, "beta": 89.31, "gamma": 68.54}, "sites": [["Pb", "2i", 0.1683, 0.6024, 0.6714], ["Os", "1a", 0, 0, 0], ["F", "2i", 0.0348, 0.0453, 0.6916], ["F", "2i", 0.0472, 0.2885, 0.9875], ["F", "2i", 0.2836, 0.4042, 0.4394], ["F", "2i", 0.4073, 0.807, 0.0858]]}}, "values": {"formation_energy_eV_per_atom": -2.296, "energy_above_hull_meV_per_atom": 36, "cohesive_energy_eV_per_atom": 4.29, "band_gap_eV": 0.86, "gap_is_direct": false, "least_direct_gap_eV": 0.87, "density_g_per_cm3": 8.14, "volume_Å3_per_atom": 14.04, "magnetic_order": "antiferromagnetic", "kind_of_order_is_decided_in_this_method": false, "net_moment_μB_per_formula_unit": 0.0, "formation_energy_with_spin_orbit_eV_per_atom": -2.238, "band_gap_with_spin_orbit_eV": 0.81, "dimensions_of_bonding": 2, "is_polar": false, "nearest_neighbours_Å": {"Os–F": 1.89, "Pb–F": 2.3}, "neighbours": {"Pb": "8 F at 2.30 to 2.83 Å [1 more F at 3.23 Å]", "Os": "6 F (2 at 1.89 and 4 at 1.98 Å) [OsF₆ octahedron, angles 86 to 94°]", "F1": "1 Os at 1.98 Å and 2 Pb at 2.67 and 2.80 Å", "F2": "1 Os at 1.98 Å and 2 Pb at 2.51 and 2.83 Å", "F3": "3 Pb (1 at 2.30, 1 at 2.37 and 1 at 2.66 Å, the nearest two 109° apart)", "F4": "1 Os at 1.89 Å and 1 Pb at 2.53 Å (Os–F–Pb 143°)"}, "shortest_distances_of_other_pairs_Å": {"Pb–Pb": 3.8, "Pb–Os": 3.93}, "lowest_mixture_of_other_formulas": [{"formula": "PbOsF7", "space_group": "P-1", "share_of_atoms": 0.654, "formation_energy_eV_per_atom": -2.266, "structure_is_by_analogy": true}, {"formula": "PbF2", "space_group": "Pnma", "share_of_atoms": 0.327, "formation_energy_eV_per_atom": -2.591, "structure_is_from": "the Materials Project"}, {"formula": "Os", "share_of_atoms": 0.018}], "energy_above_that_mixture_meV_per_atom": 36}, "notes_on_the_results": {"notes": ["DFT reaches this structure both by itself and after a learned potential has taken the relaxation's first steps. No distortion of lower symmetry was looked for, except any that an order of spins or orbitals brings, so the crystal may be unstable against one.", "The lowest orders that were compared lie within 1 meV per magnetic atom of each other, so in this method the crystal would order only below about 10 K, if at all, unless other pairs of spins couple more strongly.", "The crystal's relaxation moved far from the starting structure.", "Through its 8 F, Pb shares edges with 4 Pb, and corners with 2 Pb and 5 Os. Through its 6 F, Os shares corners with 10 Pb.", "The strongest bonds, judged by their lengths, form layers, and the shortest contact between those is F–F at 2.70 Å.", "The magnetic order is undecided, since the lowest states are too close to rank with confidence.", "The gap depends on the order: in r²SCAN+rVV10 and on the same k-points, another state, with a net moment of 2.0 μB per formula unit, has a gap that is 0.11 eV narrower."]}, "run_times": {"relaxation_and_ground_state": ["The learned potential PET-MAD, first guess at the structure, which DFT may not use (11 atoms): 14 s on 4 vCPUs (AMD EPYC).", "r²SCAN+rVV10 single point, 24 runs (spin-polarised): from 6 s (11 atoms, 100 k-points, light settings) to 41 s (11 atoms, 320 k-points) on 16 vCPUs (Intel Xeon), summing to 5.2 min.", "r²SCAN+rVV10 single point (11 atoms, 84 k-points, light settings): 10 s on 4 vCPUs (Intel Xeon).", "r²SCAN+rVV10 relaxation, 9 runs (spin-polarised): from 10 s (11 atoms, 60 k-points, 2 steps) to 62 s (11 atoms, 120 k-points, 17 steps) on 16 vCPUs (Intel Xeon), summing to 4.9 min.", "r²SCAN+rVV10 single point with band energies, 3 runs (22 atoms, spin-polarised): from 22 s (48 k-points, bands at 14 k-points) to 55 s (140 k-points, bands at 67 k-points) on 16 vCPUs (Intel Xeon), summing to 2.0 min.", "r²SCAN+rVV10+SOC single point with band energies (22 atoms, 48 k-points, bands at 14 k-points): 98 s on 16 vCPUs (Intel Xeon).", "Together these used 3.7 vCPU-hours."]}}